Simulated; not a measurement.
{"formula": "Na2TlNbSe4", "space_group": "Fmm2", "property": "relaxed structure and formation energy", "method": {"name": "r²SCAN+rVV10", "program": "our DFT code"}, "notes": ["A learned potential took the relaxation's first steps, and DFT finished it. No distortion of lower symmetry was looked for, except any that an order of spins or orbitals brings, so the crystal may be unstable against one.", "The values with spin–orbit coupling rest on a further run, with no atom moved. All the others leave it out. In our tests on six compounds, our DFT code and VASP differed by 0.01 eV per atom on average in the coupling's effect on the formation energy.", "The hull is built from a list of measured and predicted phases of these elements, in the same method. Most of those were relaxed by a learned potential and then loosely by DFT, which in a few left the potential's cell as it was.", "In our tests the cohesive energies of 22 transition metals missed by 0.4 eV per atom on average, and a compound carries its elements' errors in proportion.", "Without spin–orbit coupling, which lowers free atoms of Tl, Pb, Bi and Po, the cohesive energy is too high.", "A label such as Se1 counts that element's sites, in the structure's order.", "The formation energy is relative to bcc Na, hcp Tl, bcc Nb and trigonal Se.", "Our list of phases has no other structure of this formula, so none was compared.", "The gap in r²SCAN+rVV10 is typically 20 to 30% too narrow, by our tests."], "values": {"formation_energy_eV_per_atom": -0.98, "energy_above_hull_meV_per_atom": 17, "cohesive_energy_eV_per_atom": 3.75, "band_gap_eV": 1.68, "gap_is_direct": true, "least_direct_gap_eV": 1.68, "density_g_per_cm3": 5.07, "volume_Å3_per_atom": 26.99, "magnetic_order": "none", "formation_energy_with_spin_orbit_eV_per_atom": -0.962, "band_gap_with_spin_orbit_eV": 1.64, "least_direct_gap_with_spin_orbit_eV": 1.64, "dimensions_of_bonding": 3, "is_polar": true, "nearest_neighbours_Å": {"Nb–Se": 2.4, "Na–Se": 2.93, "Tl–Se": 3.17}, "neighbours": {"Na": "6 Se (2 at 2.93, 2 at 3.13 and 2 at 3.41 Å), 2 Nb at 3.70 Å and 2 Tl at 3.70 Å", "Tl": "8 Se at 3.17 to 3.58 Å and 4 Na at 3.70 Å [TlSe₈ triangular dodecahedron]", "Nb": "4 Se (2 at 2.40 and 2 at 2.43 Å) [NbSe₄ tetrahedron, angles 104 to 115°]", "Se1": "1 Nb at 2.43 Å, 4 Na (2 at 3.13 and 2 at 3.41 Å) and 2 Tl at 3.43 and 3.58 Å", "Se2": "1 Nb at 2.40 Å, 2 Na at 2.93 Å and 2 Tl at 3.17 and 3.41 Å"}, "lowest_mixture_of_other_formulas": [{"formula": "Na3NbSe4", "space_group": "C2/m", "share_of_atoms": 0.667, "formation_energy_eV_per_atom": -1.157, "structure_is_by_analogy": true}, {"formula": "Tl3NbSe4", "space_group": "I-43m", "share_of_atoms": 0.333, "formation_energy_eV_per_atom": -0.677, "structure_is_from": "the Materials Project"}], "energy_above_that_mixture_meV_per_atom": 17}, "structure": {"cell": {"a": 9.934, "b": 10.788, "c": 8.059}, "sites": [["Na", "8b", 0.25, 0.25, 0], ["Tl", "4a", 0, 0, 0.0629], ["Nb", "4a", 0, 0, 0.5609], ["Se", "8c", 0, 0.1898, 0.7221], ["Se", "8d", 0.1909, 0, 0.3785]], "relaxed_in": "r²SCAN+rVV10", "before_relaxation": {"source": "a calculated one from the Alexandria database", "space_group": "Fmm2", "cell": {"a": 10.31, "b": 10.794, "c": 8.177}, "sites": [["Na", "8b", 0.25, 0.25, 0], ["Tl", "4a", 0, 0, 0.0364], ["Nb", "4a", 0, 0, 0.5339], ["Se", "8c", 0, 0.1867, 0.7016], ["Se", "8d", 0.1882, 0, 0.3556]]}}, "notes_on_the_results": {"notes": ["Through its 6 Se, Na shares faces with 2 Tl, edges with 4 Na, 2 Tl and 2 Nb, and corners with 6 Na (Na–Se–Na 134 to 156°), 2 Tl and 2 Nb. Through its 8 Se, Tl shares faces with 4 Na, edges with 4 Na and 2 Nb, and corners with 4 Na, 8 Tl and 4 Nb. Through its 4 Se, Nb shares edges with 4 Na and 2 Tl, and corners with 4 Na and 4 Tl.", "No moments survive from a start with parallel spins.", "The band gap is direct, at the zone-boundary point k = (0, 0, 1). Here k is in the reciprocal axes of the conventional cell."], "on_the_method": {"known_error": "On compounds with a large volume per atom in our tests, it missed measured formation enthalpies by 0.06 eV per atom and volumes by 1.7% on average. Its competing phases and elements may have used any of our builds. Put on one zero, their energies agreed within 0.13 meV per atom in nine of ten, but about one magnetic run in fifty ended in another state."}}, "run_times": {"relaxation_and_ground_state": ["The learned potential PET-MAD, first guess at the structure, which DFT may not use (8 atoms): 9 s on 4 vCPUs (AMD EPYC).", "Our DFT code, r²SCAN+rVV10 single point, 2 runs (8 atoms): 9 s (3×3×3 k-mesh) and 17 s (45 k-points, spin-polarised) on 4 vCPUs (Intel Xeon).", "Our DFT code, r²SCAN+rVV10 relaxation (8 atoms, 45 k-points, 8 steps): 44 s on 4 vCPUs (Intel Xeon).", "Our DFT code, r²SCAN+rVV10 relaxation (8 atoms, 192 k-points, 2 steps): 11 s on 16 vCPUs (Intel Xeon).", "Our DFT code, r²SCAN+rVV10 single point with band energies, 2 runs (8 atoms, 4×4×4 k-mesh): 12 s (bands at 4 k-points) and 26 s (bands at 67 k-points) on 4 vCPUs (Intel Xeon).", "Our DFT code, r²SCAN+rVV10+SOC single point with band energies (8 atoms, 3×3×3 k-mesh, bands at 8 k-points): 9 s on 16 vCPUs (Intel Xeon).", "Together these used 13 vCPU-minutes."]}}